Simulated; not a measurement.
{"pair": "Kr–In", "atomic_numbers": [36, 49], "series": ["Short-range repulsion between Kr and another atom", "Short-range repulsion between In and another atom"], "about": "The energy of two neutral atoms as they're pushed together, over that of the separate atoms in the same method. It sets how an ion scatters and slows in plasma etching, sputtering and implantation. Each value is that of the lowest electronic state found with the nuclei at rest. A real collision can be too fast to stay in that state, and can eject electrons, and in a solid the neighbours change the last few eV.", "method": "All-electron calculations in PySCF, spin-unrestricted, with scalar relativity (spin-free X2C), Gaussian nuclei, density fitting and no spin–orbit coupling. The basis is Dyall's uncontracted all-electron triple-zeta one, to which we added even-tempered diffuse functions, and d and f functions in its gaps. It has no counterpoise correction. Of the functionals, r²SCAN is the main one, and only ωB97M-V has a term for dispersion.", "search": "At each distance r²SCAN searched the spins and the numbers of filled σ, π, δ and φ orbitals, in the like double-zeta basis, with real orbitals and the symmetry C2v. It moved one electron at a time, tried the neighbouring distances' configurations and orbitals, and tried opposite spins on the two atoms. The other methods ranked up to twelve of its configurations within 2 eV of its lowest, in that basis. Its own lowest few and each of theirs were then run in the triple-zeta basis, where each method gives its lowest. They all start from r²SCAN's orbitals, so they can miss a state that it puts higher or lacks, as where Hartree–Fock would part the two spins further, or slide into another of the same symmetry. No solution's stability was tested, so one may be a saddle point, and too high. For each free atom, up to eight within 2 eV were run in every method. A d-block atom was also run from every high-spin filling of its s and d orbitals, and of their hybrids. Under about 100 eV, Hartree–Fock then made a like search of its own for the pair, and gives the lower of its two results. MP2 and CCSD(T) weren't run on that search's states.", "correlated_methods": "CCSD(T) is unrestricted MP2 in the triple-zeta basis, plus the difference between CCSD(T) and MP2 in the double-zeta one, without its highest empty orbitals. For the pair it's the lowest over the configurations that are lowest in r²SCAN, ωB97M-V or MP2. A run with an amplitude over 0.6 has broken down, and isn't counted, for the pair or for an atom. CCSD(T) also needs the same Hartree–Fock determinant in both bases. So under 100 eV it isn't given where a jump in the difference between their MP2 correlation energies suggests otherwise, as at about 0.2% of points. MP2 and CCSD(T) correlate the outer 21 of the 85 electrons, and are given only at distances where a gap still lies between those and the rest. In MP2 tests of four heavy pairs that freeze shallow shells, that raised the repulsion by up to 4% at 20 to 110 eV, and by up to 16% at a few eV.", "formulas": "ZBL, Kr–C and Molière aren't calculations of this pair. They're the general screened Coulomb formulas that simulators of sputtering and implantation use, with the last two on Firsov's screening length, as in SDTrimSP's manual (Mutzke et al., report IPP 2019-02).", "numerical_checks": "A sample of 89 pairs was searched again, about twice as widely. Atoms with open d shells are the hardest to search, and there is one such atom in 39 of those pairs, and two in 14. Of the sample's 1845 distances, the second search was over 0.05 eV lower at 5 (at worst by 0.08 eV, for Mg–La at 2.2 Å, or 4% of its energy of 2.11 eV), and the first at 4 (at worst by 0.12 eV, for Br–Zr at 2 Å, or 7.1% of its energy of -1.67 eV). At 24 test geometries of 12 pairs, a much finer grid, exact integrals on the same density, and dropping fewer nearly dependent functions each moved r²SCAN's repulsion by at most 0.004 eV, and at most 0.7%.", "lab_check": "This sort of pair hasn't been checked against measurements, which we have only for pairs of noble gases. Pairs of noble gases missed our check against 26 curves of 14 pairs, which were fitted to the scattering of fast beams between 1954 and 1974, and mostly come from one review (Leonas, Sov. Phys. Usp. 15, 266 (1973)). At the middles of those curves, from 0.4 to 78 eV, r²SCAN's closest approach is off by a mean 5.4% (the mark was 5%, the signed mean is +3.7% and the worst 13%), CCSD(T)'s by 5.4% and the ZBL formula's by 9.7%. In its changes between pairs, of a mean 0.61 Å, r²SCAN is off by 21% (the mark was a third), with the right sign in 219 of the 222 over 0.1 Å.", "free_atoms_in_r²SCAN": {"Kr": {"spin": 0, "highest_filled_level_eV": -9.65}, "In": {"spin": 1, "highest_filled_level_eV": -3.06}}, "energies_eV": [{"distance_Å": 0.3, "r²SCAN": 10506.1, "LDA": 10479.7, "PBE0": 10499.5, "ωB97M-V": 10506.0, "Hartree–Fock": 10517.7, "ZBL": 10793.8, "Kr–C": 10284.1, "Molière": 10911.0}, {"distance_Å": 0.35, "r²SCAN": 7147.2, "LDA": 7124.6, "PBE0": 7142.1, "ωB97M-V": 7147.4, "Hartree–Fock": 7159.8, "ZBL": 7231.2, "Kr–C": 6882.6, "Molière": 7638.2}, {"distance_Å": 0.4, "r²SCAN": 5052.7, "LDA": 5034.1, "PBE0": 5049.4, "ωB97M-V": 5053.5, "Hartree–Fock": 5067.0, "MP2": 5064.1, "CCSD(T)": 5064.2, "ZBL": 5014.0, "Kr–C": 4756.0, "Molière": 5514.3}, {"distance_Å": 0.45, "r²SCAN": 3558.9, "LDA": 3545.0, "PBE0": 3556.3, "ωB97M-V": 3559.6, "Hartree–Fock": 3567.2, "MP2": 3564.0, "CCSD(T)": 3564.3, "ZBL": 3573.8, "Kr–C": 3372.5, "Molière": 4069.3}, {"distance_Å": 0.5, "r²SCAN": 2577.1, "LDA": 2565.1, "PBE0": 2575.0, "ωB97M-V": 2577.9, "Hartree–Fock": 2584.8, "MP2": 2580.5, "CCSD(T)": 2581.1, "ZBL": 2604.9, "Kr–C": 2443.3, "Molière": 3051.7}, {"distance_Å": 0.6, "r²SCAN": 1466.5, "LDA": 1457.5, "PBE0": 1465.2, "ωB97M-V": 1467.2, "Hartree–Fock": 1473.6, "MP2": 1469.5, "CCSD(T)": 1470.1, "ZBL": 1458.3, "Kr–C": 1350.1, "Molière": 1775.9}, {"distance_Å": 0.7, "r²SCAN": 887.8, "LDA": 880.8, "PBE0": 887.0, "ωB97M-V": 888.8, "Hartree–Fock": 894.1, "MP2": 890.8, "CCSD(T)": 891.4, "ZBL": 860.4, "Kr–C": 786.5, "Molière": 1066.5}, {"distance_Å": 0.8, "r²SCAN": 544.0, "LDA": 538.3, "PBE0": 543.4, "ωB97M-V": 544.8, "Hartree–Fock": 549.3, "MP2": 545.9, "CCSD(T)": 546.5, "ZBL": 527.8, "Kr–C": 476.3, "Molière": 654.6}, {"distance_Å": 0.9, "r²SCAN": 334.6, "LDA": 330.3, "PBE0": 334.2, "ωB97M-V": 335.3, "Hartree–Fock": 338.5, "MP2": 335.4, "CCSD(T)": 336.0, "ZBL": 333.8, "Kr–C": 296.8, "Molière": 408.3}, {"distance_Å": 1.0, "r²SCAN": 211.4, "LDA": 208.0, "PBE0": 211.2, "ωB97M-V": 212.0, "Hartree–Fock": 214.5, "MP2": 211.6, "CCSD(T)": 212.2, "ZBL": 216.6, "Kr–C": 189.0, "Molière": 257.9}, {"distance_Å": 1.1, "r²SCAN": 138.1, "LDA": 135.3, "PBE0": 138.0, "ωB97M-V": 138.6, "Hartree–Fock": 140.8, "MP2": 138.1, "CCSD(T)": 138.7, "ZBL": 143.6, "Kr–C": 122.3, "Molière": 164.5}, {"distance_Å": 1.2, "r²SCAN": 92.84, "LDA": 90.45, "PBE0": 92.73, "ωB97M-V": 93.22, "Hartree–Fock": 95.28, "MP2": 92.73, "CCSD(T)": 93.3, "ZBL": 97.13, "Kr–C": 80.09, "Molière": 105.9}, {"distance_Å": 1.3, "r²SCAN": 63.63, "LDA": 61.55, "PBE0": 63.56, "ωB97M-V": 63.96, "Hartree–Fock": 65.9, "MP2": 63.54, "CCSD(T)": 64.07, "ZBL": 66.86, "Kr–C": 52.98, "Molière": 68.58}, {"distance_Å": 1.4, "r²SCAN": 44.12, "LDA": 42.31, "PBE0": 44.08, "ωB97M-V": 44.4, "Hartree–Fock": 46.21, "MP2": 44.08, "CCSD(T)": 44.56, "ZBL": 46.78, "Kr–C": 35.31, "Molière": 44.69}, {"distance_Å": 1.5, "r²SCAN": 30.79, "LDA": 29.23, "PBE0": 30.79, "ωB97M-V": 31.04, "Hartree–Fock": 32.67, "MP2": 30.8, "CCSD(T)": 31.22, "ZBL": 33.21, "Kr–C": 23.69, "Molière": 29.28}, {"distance_Å": 1.6, "r²SCAN": 21.58, "LDA": 20.25, "PBE0": 21.6, "ωB97M-V": 21.8, "Hartree–Fock": 23.23, "MP2": 21.63, "CCSD(T)": 21.98, "ZBL": 23.9, "Kr–C": 15.97, "Molière": 19.26}, {"distance_Å": 1.8, "r²SCAN": 10.72, "LDA": 9.748, "PBE0": 10.77, "ωB97M-V": 10.89, "Hartree–Fock": 11.96, "MP2": 10.81, "CCSD(T)": 11.04, "ZBL": 12.83, "Kr–C": 7.354, "Molière": 8.435}, {"distance_Å": 2.0, "r²SCAN": 5.393, "LDA": 4.677, "PBE0": 5.464, "ωB97M-V": 5.529, "Hartree–Fock": 6.345, "MP2": 5.507, "CCSD(T)": 5.657, "ZBL": 7.162, "Kr–C": 3.432, "Molière": 3.74}, {"distance_Å": 2.2, "r²SCAN": 2.722, "LDA": 2.186, "PBE0": 2.801, "ωB97M-V": 2.842, "Hartree–Fock": 3.481, "MP2": 2.842, "CCSD(T)": 2.946, "ZBL": 4.123, "Kr–C": 1.618, "Molière": 1.675}, {"distance_Å": 2.4, "r²SCAN": 1.359, "LDA": 0.949, "PBE0": 1.434, "ωB97M-V": 1.458, "Hartree–Fock": 1.969, "MP2": 1.463, "CCSD(T)": 1.542, "ZBL": 2.43, "Kr–C": 0.77, "Molière": 0.756}, {"distance_Å": 2.6, "r²SCAN": 0.659, "LDA": 0.34, "PBE0": 0.722, "ωB97M-V": 0.731, "Hartree–Fock": 1.141, "MP2": 0.734, "CCSD(T)": 0.798, "ZBL": 1.458, "Kr–C": 0.369, "Molière": 0.344}, {"distance_Å": 2.8, "r²SCAN": 0.299, "LDA": 0.052, "PBE0": 0.35, "ωB97M-V": 0.346, "Hartree–Fock": 0.67, "MP2": 0.346, "CCSD(T)": 0.398, "ZBL": 0.887, "Kr–C": 0.178, "Molière": 0.157}, {"distance_Å": 3.0, "r²SCAN": 0.118, "LDA": -0.071, "PBE0": 0.158, "ωB97M-V": 0.144, "Hartree–Fock": 0.396, "MP2": 0.143, "CCSD(T)": 0.185, "ZBL": 0.545, "Kr–C": 0.086, "Molière": 0.072}, {"distance_Å": 3.25, "r²SCAN": 0.018, "LDA": -0.116, "PBE0": 0.046, "ωB97M-V": 0.026, "Hartree–Fock": 0.205, "MP2": 0.024, "CCSD(T)": 0.055, "ZBL": 0.3, "Kr–C": 0.035, "Molière": 0.028}, {"distance_Å": 3.5, "r²SCAN": -0.016, "LDA": -0.109, "PBE0": 0.002, "ωB97M-V": -0.018, "Hartree–Fock": 0.105, "MP2": -0.022, "CCSD(T)": 0.0, "ZBL": 0.167, "Kr–C": 0.014, "Molière": 0.011}], "closest_approach": {"about": "The turning point of a head-on collision with that energy in the centre-of-mass frame, by interpolating each method's energies.", "values": [{"energy_eV": 1, "distance_Å": {"r²SCAN": 2.486, "LDA": 2.388, "PBE0": 2.506, "ωB97M-V": 2.511, "Hartree–Fock": 2.649, "MP2": 2.512, "CCSD(T)": 2.532, "ZBL": 2.751, "Kr–C": 2.329, "Molière": 2.329}, "formulas'_errors_in_%_of_r²SCAN's_distance": {"ZBL": 10.7, "Kr–C": -6.3, "Molière": -6.3}, "of_the_methods_but_Hartree–Fock": {"spread_in_%_of_r²SCAN's_distance": 5.8, "against_ZBL": "all stop the atoms closer together"}}, {"energy_eV": 3, "distance_Å": {"r²SCAN": 2.172, "LDA": 2.118, "PBE0": 2.179, "ωB97M-V": 2.184, "Hartree–Fock": 2.251, "MP2": 2.184, "CCSD(T)": 2.194, "ZBL": 2.319, "Kr–C": 2.036, "Molière": 2.055}, "formulas'_errors_in_%_of_r²SCAN's_distance": {"ZBL": 6.8, "Kr–C": -6.3, "Molière": -5.4}, "of_the_methods_but_Hartree–Fock": {"spread_in_%_of_r²SCAN's_distance": 3.5, "against_ZBL": "all stop the atoms closer together"}}, {"energy_eV": 10, "distance_Å": {"r²SCAN": 1.82, "LDA": 1.793, "PBE0": 1.822, "ωB97M-V": 1.825, "Hartree–Fock": 1.856, "MP2": 1.823, "CCSD(T)": 1.829, "ZBL": 1.884, "Kr–C": 1.72, "Molière": 1.759}, "formulas'_errors_in_%_of_r²SCAN's_distance": {"ZBL": 3.5, "Kr–C": -5.5, "Molière": -3.4}, "of_the_methods_but_Hartree–Fock": {"spread_in_%_of_r²SCAN's_distance": 2.0, "against_ZBL": "all stop the atoms closer together"}}, {"energy_eV": 30, "distance_Å": {"r²SCAN": 1.507, "LDA": 1.493, "PBE0": 1.507, "ωB97M-V": 1.51, "Hartree–Fock": 1.525, "MP2": 1.507, "CCSD(T)": 1.511, "ZBL": 1.531, "Kr–C": 1.441, "Molière": 1.494}, "formulas'_errors_in_%_of_r²SCAN's_distance": {"ZBL": 1.5, "Kr–C": -4.4, "Molière": -0.9}, "of_the_methods_but_Hartree–Fock": {"spread_in_%_of_r²SCAN's_distance": 1.2, "against_ZBL": "all stop the atoms closer together"}}, {"energy_eV": 100, "distance_Å": {"r²SCAN": 1.181, "LDA": 1.175, "PBE0": 1.181, "ωB97M-V": 1.182, "Hartree–Fock": 1.187, "MP2": 1.181, "CCSD(T)": 1.182, "ZBL": 1.192, "Kr–C": 1.147, "Molière": 1.213}, "formulas'_errors_in_%_of_r²SCAN's_distance": {"ZBL": 1.0, "Kr–C": -2.9, "Molière": 2.7}, "of_the_methods_but_Hartree–Fock": {"spread_in_%_of_r²SCAN's_distance": 0.6, "against_ZBL": "all stop the atoms closer together"}}, {"energy_eV": 300, "distance_Å": {"r²SCAN": 0.923, "LDA": 0.92, "PBE0": 0.923, "ωB97M-V": 0.924, "Hartree–Fock": 0.926, "MP2": 0.924, "CCSD(T)": 0.924, "ZBL": 0.924, "Kr–C": 0.898, "Molière": 0.967}, "formulas'_errors_in_%_of_r²SCAN's_distance": {"ZBL": 0.1, "Kr–C": -2.8, "Molière": 4.7}, "of_the_methods_but_Hartree–Fock": {"spread_in_%_of_r²SCAN's_distance": 0.4, "against_ZBL": "all stop the atoms closer together"}}, {"energy_eV": 1000, "distance_Å": {"r²SCAN": 0.676, "LDA": 0.674, "PBE0": 0.676, "ωB97M-V": 0.676, "Hartree–Fock": 0.677, "MP2": 0.676, "CCSD(T)": 0.677, "ZBL": 0.671, "Kr–C": 0.655, "Molière": 0.713}, "formulas'_errors_in_%_of_r²SCAN's_distance": {"ZBL": -0.8, "Kr–C": -3.2, "Molière": 5.5}, "of_the_methods_but_Hartree–Fock": {"spread_in_%_of_r²SCAN's_distance": 0.3, "against_ZBL": "all stop the atoms farther apart"}}, {"energy_eV": 3000, "distance_Å": {"r²SCAN": 0.4759, "LDA": 0.4753, "PBE0": 0.4758, "ωB97M-V": 0.476, "Hartree–Fock": 0.4763, "MP2": 0.4761, "CCSD(T)": 0.4761, "ZBL": 0.4773, "Kr–C": 0.4678, "Molière": 0.503}, "formulas'_errors_in_%_of_r²SCAN's_distance": {"ZBL": 0.3, "Kr–C": -1.7, "Molière": 5.7}, "of_the_methods_but_Hartree–Fock": {"spread_in_%_of_r²SCAN's_distance": 0.2, "against_ZBL": "all stop the atoms closer together"}}]}, "momentum_transfer_cross_section": {"about": "The classical scattering integral of 1 − cos θ over the impact area, at that energy in the centre-of-mass frame, by our own quadrature. A calculated curve counts only where it's positive, so the pair's attraction is left out. The nuclear stopping is the energy that the moving atom loses to one at rest, integrated over the impact area, and so is that area times half its loss in a head-on collision. It's for the elements' mean masses, and leaves out electronic stopping.", "values": [{"energy_eV": 100, "area_Å²": {"r²SCAN": 5.1, "LDA": 5.03, "PBE0": 5.09, "ωB97M-V": 5.11, "Hartree–Fock": 5.16, "MP2": 5.09, "CCSD(T)": 5.11, "ZBL": 5.18, "Kr–C": 4.75, "Molière": 5.24}, "formulas'_errors_in_%_of_r²SCAN's_area": {"ZBL": 1.7, "Kr–C": -6.7, "Molière": 2.8}, "nuclear_stopping": {"Kr on In": {"energy_in_the_laboratory_eV": 173, "eV_Å²": {"r²SCAN": 430.0, "ZBL": 438.0}}, "In on Kr": {"energy_in_the_laboratory_eV": 237, "eV_Å²": {"r²SCAN": 589.0, "ZBL": 599.0}}}}, {"energy_eV": 300, "area_Å²": {"r²SCAN": 3.15, "LDA": 3.13, "PBE0": 3.15, "ωB97M-V": 3.16, "Hartree–Fock": 3.17, "MP2": 3.15, "CCSD(T)": 3.16, "ZBL": 3.19, "Kr–C": 3.0, "Molière": 3.43}, "formulas'_errors_in_%_of_r²SCAN's_area": {"ZBL": 1.0, "Kr–C": -5.0, "Molière": 8.7}, "nuclear_stopping": {"Kr on In": {"energy_in_the_laboratory_eV": 519, "eV_Å²": {"r²SCAN": 798.0, "ZBL": 806.0}}, "In on Kr": {"energy_in_the_laboratory_eV": 711, "eV_Å²": {"r²SCAN": 1090.0, "ZBL": 1100.0}}}}, {"energy_eV": 1000, "area_Å²": {"r²SCAN": 1.77, "LDA": 1.76, "PBE0": 1.76, "ωB97M-V": 1.77, "Hartree–Fock": 1.77, "MP2": 1.77, "CCSD(T)": 1.77, "ZBL": 1.74, "Kr–C": 1.65, "Molière": 1.95}, "formulas'_errors_in_%_of_r²SCAN's_area": {"ZBL": -1.5, "Kr–C": -6.3, "Molière": 10.7}, "nuclear_stopping": {"Kr on In": {"energy_in_the_laboratory_eV": 1730, "eV_Å²": {"r²SCAN": 1490.0, "ZBL": 1470.0}}, "In on Kr": {"energy_in_the_laboratory_eV": 2370, "eV_Å²": {"r²SCAN": 2040.0, "ZBL": 2010.0}}}}, {"energy_eV": 3000, "area_Å²": {"r²SCAN": 0.919, "LDA": 0.916, "PBE0": 0.919, "ωB97M-V": 0.92, "Hartree–Fock": 0.922, "MP2": 0.921, "CCSD(T)": 0.921, "ZBL": 0.918, "Kr–C": 0.879, "Molière": 1.04}, "formulas'_errors_in_%_of_r²SCAN's_area": {"ZBL": -0.2, "Kr–C": -4.4, "Molière": 12.7}, "nuclear_stopping": {"Kr on In": {"energy_in_the_laboratory_eV": 5189, "eV_Å²": {"r²SCAN": 2330.0, "ZBL": 2320.0}}, "In on Kr": {"energy_in_the_laboratory_eV": 7111, "eV_Å²": {"r²SCAN": 3190.0, "ZBL": 3180.0}}}}]}, "electronic_states": {"about": "In r²SCAN. The screening is the energy as a share of the bare nuclei's repulsion. The spin is the excess of electrons with one spin over those with the other, or 2S. Where S² is well over S(S + 1), the determinant mixes several spin states, and its spin needn't be the true ground state's. Other methods' spins are given where their lowest configuration's differs. A dipole is positive if the second atom's end is. The next configuration's energy is over the lowest's, and is given only where one that was run lies within 1 eV. It has to differ in its numbers of σ, π, δ or φ electrons, or of doubly filled orbitals.", "values": [{"distance_Å": 0.3, "screening": 0.124, "electrons": "31 σ, 38 π, 12 δ, 4 φ", "spin": 3, "S²": 3.75, "highest_filled_level_eV": -3.81, "dipole_D": -1.65, "next_configuration_eV": 0.75, "starts_tried": 17}, {"distance_Å": 0.35, "screening": 0.0985, "electrons": "32 σ, 37 π, 12 δ, 4 φ", "spin": 1, "S²": 0.77, "highest_filled_level_eV": -2.51, "dipole_D": -3.13, "next_configuration_eV": 0.34, "starts_tried": 17}, {"distance_Å": 0.4, "screening": 0.0796, "electrons": "33 σ, 36 π, 12 δ, 4 φ", "spin": 1, "S²": 0.75, "highest_filled_level_eV": -1.63, "dipole_D": 2.98, "starts_tried": 24}, {"distance_Å": 0.45, "screening": 0.063, "electrons": "34 σ, 36 π, 14 δ, 1 φ", "spin": 3, "S²": 3.83, "highest_filled_level_eV": -3.08, "dipole_D": -3.67, "next_configuration_eV": 0.46, "starts_tried": 33}, {"distance_Å": 0.5, "screening": 0.0507, "electrons": "35 σ, 36 π, 14 δ", "spin": 3, "S²": 3.75, "highest_filled_level_eV": -4.0, "dipole_D": -2.17, "next_configuration_eV": 0.86, "starts_tried": 29}, {"distance_Å": 0.6, "screening": 0.0346, "electrons": "35 σ, 37 π, 13 δ", "spin": 3, "S²": 3.76, "highest_filled_level_eV": -2.73, "dipole_D": -2.35, "spin_in_other_methods": {"LDA": 1, "PBE0": 1, "ωB97M-V": 1, "Hartree–Fock": 1, "MP2": 1, "CCSD(T)": 1}, "next_configuration_eV": 0.04, "starts_tried": 28}, {"distance_Å": 0.7, "screening": 0.0245, "electrons": "35 σ, 38 π, 12 δ", "spin": 3, "S²": 3.76, "highest_filled_level_eV": -2.79, "dipole_D": -4.21, "spin_in_other_methods": {"ωB97M-V": 1, "CCSD(T)": 1}, "next_configuration_eV": 0.32, "starts_tried": 20}, {"distance_Å": 0.8, "screening": 0.0171, "electrons": "36 σ, 37 π, 12 δ", "spin": 1, "S²": 0.77, "highest_filled_level_eV": -2.6, "dipole_D": -3.96, "next_configuration_eV": 0.41, "starts_tried": 15}, {"distance_Å": 0.9, "screening": 0.0119, "electrons": "36 σ, 37 π, 12 δ", "spin": 1, "S²": 0.76, "highest_filled_level_eV": -2.51, "dipole_D": -3.65, "starts_tried": 14}, {"distance_Å": 1.0, "screening": 0.00832, "electrons": "36 σ, 37 π, 12 δ", "spin": 1, "S²": 0.76, "highest_filled_level_eV": -2.54, "dipole_D": -3.76, "starts_tried": 13}, {"distance_Å": 1.1, "screening": 0.00598, "electrons": "36 σ, 37 π, 12 δ", "spin": 1, "S²": 0.76, "highest_filled_level_eV": -2.6, "dipole_D": -4.05, "starts_tried": 12}, {"distance_Å": 1.2, "screening": 0.00439, "electrons": "36 σ, 37 π, 12 δ", "spin": 1, "S²": 0.76, "highest_filled_level_eV": -2.63, "dipole_D": -4.39, "starts_tried": 12}, {"distance_Å": 1.3, "screening": 0.00326, "electrons": "36 σ, 37 π, 12 δ", "spin": 1, "S²": 0.76, "highest_filled_level_eV": -2.64, "dipole_D": -4.72, "starts_tried": 12}, {"distance_Å": 1.4, "screening": 0.00243, "electrons": "36 σ, 37 π, 12 δ", "spin": 1, "S²": 0.76, "highest_filled_level_eV": -2.63, "dipole_D": -4.98, "starts_tried": 10}, {"distance_Å": 1.5, "screening": 0.00182, "electrons": "36 σ, 37 π, 12 δ", "spin": 1, "S²": 0.76, "highest_filled_level_eV": -2.62, "dipole_D": -5.15, "starts_tried": 10}, {"distance_Å": 1.6, "screening": 0.00136, "electrons": "36 σ, 37 π, 12 δ", "spin": 1, "S²": 0.76, "highest_filled_level_eV": -2.61, "dipole_D": -5.19, "starts_tried": 9}, {"distance_Å": 1.8, "screening": 0.00076, "electrons": "36 σ, 37 π, 12 δ", "spin": 1, "S²": 0.76, "highest_filled_level_eV": -2.6, "dipole_D": -4.98, "starts_tried": 9}, {"distance_Å": 2.0, "screening": 0.000425, "electrons": "36 σ, 37 π, 12 δ", "spin": 1, "S²": 0.76, "highest_filled_level_eV": -2.62, "dipole_D": -4.46, "starts_tried": 8}, {"distance_Å": 2.2, "screening": 0.000236, "electrons": "36 σ, 37 π, 12 δ", "spin": 1, "S²": 0.76, "highest_filled_level_eV": -2.66, "dipole_D": -3.77, "starts_tried": 7}, {"distance_Å": 2.4, "screening": 0.000128, "electrons": "36 σ, 37 π, 12 δ", "spin": 1, "S²": 0.76, "highest_filled_level_eV": -2.72, "dipole_D": -3.05, "starts_tried": 6}, {"distance_Å": 2.6, "screening": 6.74e-05, "electrons": "36 σ, 37 π, 12 δ", "spin": 1, "S²": 0.76, "highest_filled_level_eV": -2.78, "dipole_D": -2.38, "starts_tried": 6}, {"distance_Å": 2.8, "screening": 3.3e-05, "electrons": "36 σ, 37 π, 12 δ", "spin": 1, "S²": 0.76, "highest_filled_level_eV": -2.84, "dipole_D": -1.8, "next_configuration_eV": 0.97, "starts_tried": 6}, {"distance_Å": 3.0, "screening": 1.4e-05, "electrons": "36 σ, 37 π, 12 δ", "spin": 1, "S²": 0.76, "highest_filled_level_eV": -2.9, "dipole_D": -1.33, "next_configuration_eV": 0.7, "starts_tried": 6}, {"distance_Å": 3.25, "screening": 2.36e-06, "electrons": "36 σ, 37 π, 12 δ", "spin": 1, "S²": 0.76, "highest_filled_level_eV": -2.95, "dipole_D": -0.89, "next_configuration_eV": 0.44, "starts_tried": 6}, {"distance_Å": 3.5, "screening": -2.23e-06, "electrons": "36 σ, 37 π, 12 δ", "spin": 1, "S²": 0.76, "highest_filled_level_eV": -2.99, "dipole_D": -0.59, "next_configuration_eV": 0.27, "starts_tried": 6}]}, "convergence_with_the_basis": [{"distance_Å": 0.5, "r²SCAN_eV": {"double_zeta": 2598.3, "triple_zeta": 2577.1, "quadruple_zeta": 2572.8}, "triple_over_quadruple_in_%": 0.2}, {"distance_Å": 0.9, "r²SCAN_eV": {"double_zeta": 337.3, "triple_zeta": 334.6, "quadruple_zeta": 333.7}, "triple_over_quadruple_in_%": 0.3}, {"distance_Å": 1.5, "r²SCAN_eV": {"double_zeta": 31.15, "triple_zeta": 30.79, "quadruple_zeta": 30.64}, "triple_over_quadruple_in_%": 0.5}, {"distance_Å": 2.2, "r²SCAN_eV": {"double_zeta": 2.776, "triple_zeta": 2.722, "quadruple_zeta": 2.698}, "triple_over_quadruple_in_%": 0.9}], "against_VASP": {"about": "How close VASP's PAW files can come. These are other runs than those above: r²SCAN without spin and with Fermi smearing of 0.3 eV, for the pair and its atoms, so that both codes treat spin and occupations alike. The values are free energies. VASP had its PBE-made files, a cubic box of 11 Å and the stated cutoff. Its error is against PySCF with all electrons, and includes those of its frozen cores, its overlapping spheres, its cutoff and its box, and that of PySCF's basis. The box's reached 3.5% in tests with Cs, at 3 eV. VASP's error is given as a percentage only where the all-electron repulsion is over 3 eV. A null is a run that didn't converge or finish, as VASP's may not where its spheres overlap far.", "values": [{"distance_Å": 1.0, "all_electrons_eV": 211.5, "VASP_eV": {"Kr and In at 400 eV": 156.6, "Kr and In_d at 400 eV": 213.3, "Kr_GW and In_sv_GW at 900 eV": 174.8}, "error_in_%": {"Kr and In at 400 eV": -25.9, "Kr and In_d at 400 eV": 0.9, "Kr_GW and In_sv_GW at 900 eV": -17.3}}, {"distance_Å": 1.1, "all_electrons_eV": 138.2, "VASP_eV": {"Kr and In at 400 eV": 122.0, "Kr and In_d at 400 eV": 150.2, "Kr_GW and In_sv_GW at 900 eV": 119.6}, "error_in_%": {"Kr and In at 400 eV": -11.7, "Kr and In_d at 400 eV": 8.7, "Kr_GW and In_sv_GW at 900 eV": -13.5}}, {"distance_Å": 1.2, "all_electrons_eV": 92.87, "VASP_eV": {"Kr and In at 400 eV": 92.67, "Kr and In_d at 400 eV": 103.9, "Kr_GW and In_sv_GW at 900 eV": 84.64}, "error_in_%": {"Kr and In at 400 eV": -0.2, "Kr and In_d at 400 eV": 11.8, "Kr_GW and In_sv_GW at 900 eV": -8.9}}, {"distance_Å": 1.3, "all_electrons_eV": 63.66, "VASP_eV": {"Kr and In at 400 eV": 68.64, "Kr and In_d at 400 eV": 70.45, "Kr_GW and In_sv_GW at 900 eV": 60.91}, "error_in_%": {"Kr and In at 400 eV": 7.8, "Kr and In_d at 400 eV": 10.7, "Kr_GW and In_sv_GW at 900 eV": -4.3}}, {"distance_Å": 1.4, "all_electrons_eV": 44.15, "VASP_eV": {"Kr and In at 400 eV": 49.81, "Kr and In_d at 400 eV": 47.42, "Kr_GW and In_sv_GW at 900 eV": 43.77}, "error_in_%": {"Kr and In at 400 eV": 12.8, "Kr and In_d at 400 eV": 7.4, "Kr_GW and In_sv_GW at 900 eV": -0.8}}, {"distance_Å": 1.5, "all_electrons_eV": 30.82, "VASP_eV": {"Kr and In at 400 eV": 35.6, "Kr and In_d at 400 eV": 32.11, "Kr_GW and In_sv_GW at 900 eV": 31.15}, "error_in_%": {"Kr and In at 400 eV": 15.5, "Kr and In_d at 400 eV": 4.2, "Kr_GW and In_sv_GW at 900 eV": 1.1}}, {"distance_Å": 1.6, "all_electrons_eV": 21.61, "VASP_eV": {"Kr and In at 400 eV": 25.18, "Kr and In_d at 400 eV": 22.05, "Kr_GW and In_sv_GW at 900 eV": 21.96}, "error_in_%": {"Kr and In at 400 eV": 16.5, "Kr and In_d at 400 eV": 2.1, "Kr_GW and In_sv_GW at 900 eV": 1.6}}, {"distance_Å": 1.8, "all_electrons_eV": 10.75, "VASP_eV": {"Kr and In at 400 eV": 12.4, "Kr and In_d at 400 eV": 10.83, "Kr_GW and In_sv_GW at 900 eV": 10.83}, "error_in_%": {"Kr and In at 400 eV": 15.4, "Kr and In_d at 400 eV": 0.8, "Kr_GW and In_sv_GW at 900 eV": 0.8}}, {"distance_Å": 2.0, "all_electrons_eV": 5.428, "VASP_eV": {"Kr and In at 400 eV": 6.118, "Kr and In_d at 400 eV": 5.481, "Kr_GW and In_sv_GW at 900 eV": 5.427}, "error_in_%": {"Kr and In at 400 eV": 12.7, "Kr and In_d at 400 eV": 1.0, "Kr_GW and In_sv_GW at 900 eV": 0.0}}, {"distance_Å": 2.2, "all_electrons_eV": 2.77, "VASP_eV": {"Kr and In at 400 eV": 3.027, "Kr and In_d at 400 eV": 2.8, "Kr_GW and In_sv_GW at 900 eV": 2.758}}]}, "run_times": ["a free atom's levels in PySCF, in r²SCAN and then Hartree–Fock, to choose its frozen core, 2 runs (1 atoms): 3 s each on 16 vCPUs (AMD EPYC, Intel Xeon).", "all-electron runs of a free atom in PySCF: a search of its configurations in r²SCAN, and then LDA, PBE0, ωB97M-V, Hartree–Fock, MP2 and CCSD(T), 2 runs (1 atoms): 30 to 44 s each on 16 vCPUs (AMD EPYC, Intel Xeon).", "all-electron runs of the pair at each distance in PySCF: a search of its configurations in r²SCAN, and then LDA, PBE0, ωB97M-V, Hartree–Fock, MP2 and CCSD(T) (2 atoms): 4,906 s on 32 vCPUs (AMD EPYC).", "a search of the pair's configurations, in all-electron Hartree–Fock in PySCF (2 atoms): 615 s on 16 vCPUs (Intel Xeon).", "all-electron r²SCAN single points without spin in PySCF, of the pair and its atoms (2 atoms): 95 s on 16 vCPUs (AMD EPYC)."]}